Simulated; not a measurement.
{"formula": "Sr2Fe2Si2C", "space_group": "C2/m", "property": "relaxed structure and formation energy", "method": {"name": "r²SCAN", "program": "dft", "known_error": "On magnetic metals in our tests, it missed measured formation enthalpies by 0.08 eV per atom and volumes by 2% on average. Its competing phases and elements may have used any of our builds. Put on one zero, their energies agreed within 0.13 meV per atom in nine of ten, but about one magnetic run in fifty ended in another state."}, "notes": ["A learned potential took the relaxation's first steps, and DFT finished it. No distortion of lower symmetry was looked for, except any that an order of spins or orbitals brings, so the crystal may be unstable against one.", "The hull is built from a list of measured and predicted phases of these elements, in the same method. Most of those were relaxed by a learned potential and then loosely by DFT, which in a few left the potential's cell as it was.", "In our tests the cohesive energies of 22 transition metals missed by 0.4 eV per atom on average, and a compound carries its elements' errors in proportion.", "The states at the Fermi level are averaged over about 0.1 eV.", "Our list of phases has no other structure of this formula, so none was compared.", "r²SCAN puts the magnetic metals Cr, Fe and Co too low in energy beside many of their compounds, so one that has been made can seem unstable, most of all where that element is among its competing phases. In our tests, the formation energies of CoSb, Co₂P, Zr₂Co, HfCo₂, FeGe, FeSi and Cr₃Si lay about 0.1 to 0.2 eV per atom above measured ones, but those of Pt's alloys with Cr or Fe (CrPt₃, FePt, FePt₃ and Fe₃Pt) lay about as far below.", "r²SCAN can give a metal moments that are too large, or that the real one lacks, and can choose the wrong order."], "structure": {"cell": {"a": 11.116, "b": 4.065, "c": 7.305, "beta": 127.08}, "sites": [["Sr", "4i", 0.4416, 0, 0.6931], ["Fe", "4i", 0.1855, 0, 0.0775], ["Si", "4i", 0.2001, 0, 0.7766], ["C", "2a", 0, 0, 0]], "relaxed_in": "r²SCAN", "before_relaxation": {"source": "a calculated one, made by putting other elements into a structure from the Materials Project or the Crystallography Open Database and relaxing it with the learned potential PET-OMat", "space_group": "C2/m", "cell": {"a": 11.032, "b": 4.051, "c": 7.302, "beta": 127.45}, "sites": [["Sr", "4i", 0.4405, 0, 0.6931], ["Fe", "4i", 0.1869, 0, 0.0764], ["Si", "4i", 0.1947, 0, 0.7701], ["C", "2a", 0, 0, 0]]}}, "values": {"formation_energy_eV_per_atom": -0.226, "energy_above_hull_meV_per_atom": 106, "cohesive_energy_eV_per_atom": 4.49, "band_gap_eV": 0.0, "states_at_fermi_level_per_eV_per_atom": 0.52, "unenhanced_sommerfeld_coefficient_mJ_per_K2_per_mol_of_atoms": 1.22, "density_g_per_cm3": 4.48, "volume_Å3_per_atom": 18.81, "magnetic_order": "antiferromagnetic", "kind_of_order_is_decided_in_this_method": true, "net_moment_μB_per_formula_unit": 0.0, "dimensions_of_bonding": 3, "is_polar": false, "nearest_neighbours_Å": {"Fe–C": 1.78, "Fe–Si": 2.29, "Sr–C": 2.8}, "neighbours": {"Sr": "2 C at 2.80 Å (93° apart), 6 Si at 3.09 to 3.50 Å and 5 Fe (2 at 3.19, 1 at 3.41 and 2 at 3.43 Å)", "Fe": "1 C at 1.78 Å, 3 Si (2 at 2.29 and 1 at 2.30 Å), 2 Fe at 3.07 Å and 5 Sr (2 at 3.19, 1 at 3.41 and 2 at 3.43 Å)", "Si": "3 Fe (2 at 2.29 and 1 at 2.30 Å), 6 Sr at 3.09 to 3.50 Å and 2 Si at 3.41 Å", "C": "2 Fe at 1.78 Å (180° apart) and 4 Sr at 2.80 Å [CFe₂Sr₄ octahedron, uneven bonds, angles 85 to 95°]"}, "shortest_distances_of_other_pairs_Å": {"Sr–Sr": 3.75}, "lowest_mixture_of_other_formulas": [{"formula": "Fe3Si", "space_group": "Pm-3n", "share_of_atoms": 0.381, "formation_energy_eV_per_atom": -0.217, "structure_is_from": "our own calculations"}, {"formula": "SrSi", "space_group": "Cmcm", "share_of_atoms": 0.381, "formation_energy_eV_per_atom": -0.547, "structure_is_from": "the Materials Project"}, {"formula": "Sr2C3", "space_group": "C2/m", "share_of_atoms": 0.238, "formation_energy_eV_per_atom": -0.172, "structure_is_from": "our own calculations"}], "energy_above_that_mixture_meV_per_atom": 106}, "notes_on_the_results": {"notes": ["The formation energy is relative to fcc Sr (ferromagnetic in r²SCAN, unlike the real metal; the moments lower that metal by about 8 meV per Sr atom), ferromagnetic bcc Fe, diamond Si and graphite.", "The Fe₃Si in the mixture lies 15 meV per atom below a measured form, which is in space group Fm-3m (COD 9015475)."]}, "run_times": {"relaxation_and_ground_state": ["The learned potential PET-OMat, first guess at the structure, which DFT may not use (7 atoms): 6 s on 4 vCPUs (AMD EPYC).", "r²SCAN single point, 13 runs: from 6 s (7 atoms, 72 k-points, spin-polarised) to 92 s (7 atoms, 672 k-points, spin-polarised) on 4 vCPUs, summing to 7.6 min.", "r²SCAN single point, 11 runs (spin-polarised, light settings): from 6 s (14 atoms, 180 k-points) to 15 s (14 atoms, 150 k-points) on 16 vCPUs, summing to 1.9 min.", "r²SCAN relaxation, 5 runs (7 atoms): from 25 s (300 k-points, 7 steps) to 1.9 min (288 k-points, spin-polarised, 7 steps) on 4 vCPUs (Intel Xeon), summing to 6.1 min.", "r²SCAN relaxation (7 atoms, 288 k-points, spin-polarised, 6 steps): 14 s on 16 vCPUs (AMD EPYC).", "r²SCAN relaxation (7 atoms, 288 k-points, spin-polarised, 6 steps): 4 s on one H100 GPU.", "r²SCAN single point with band energies (7 atoms, 672 k-points, bands at 477 k-points, spin-polarised): 3.4 min on 4 vCPUs (Intel Xeon Platinum 8375C).", "Together these used 1.7 vCPU-hours and 4 s of an H100."]}}